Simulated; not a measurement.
{"formula": "ZrPd7Sn2", "space_group": "I4/mmm", "property": "electric field gradients and quadrupole couplings", "method": {"name": "r²SCAN", "program": "our DFT code", "known_error": "In our tests on 74 crystals, 83 quadrupole couplings of various elements lay typically 10% from the measured ones, and within 25% four times in five, though small ones can be far off."}, "notes": ["The gradients are for atoms at rest. Vzz is the tensor's principal value of largest size. A coupling is the size of eQVzz/h, for the isotope's tabulated quadrupole moment Q (Stone, IAEA, INDC(NDS)-0833, 2021). A site's number counts its element's sites in the structure's order.", "Spin–orbit coupling is left out, which can move the gradients at and beside Sn. In our tests it moved some heavy elements' by next to nothing, and Bi's in Bi₂Se₃ by over half."], "caution": "Some of these results are doubtful; see the notes after them.", "values": {"sites": {"Zr": {"Vzz_1e21_V_per_m2": -1.16, "asymmetry": 0.0, "isotope": "91Zr", "quadrupole_coupling_size_MHz": 4.95, "highest_NQR_line_MHz": 1.48}, "Pd1": {"Vzz_1e21_V_per_m2": -9.78, "asymmetry": 0.0, "Vzz_axis": "along c", "isotope": "105Pd", "quadrupole_coupling_size_MHz": 156, "highest_NQR_line_MHz": 46.8}, "Pd2": {"Vzz_1e21_V_per_m2": 6.1, "asymmetry": 0.0, "Vzz_axis": "along c", "isotope": "105Pd", "quadrupole_coupling_size_MHz": 97.3, "highest_NQR_line_MHz": 29.2}, "Pd3": {"Vzz_1e21_V_per_m2": -6.01, "asymmetry": 0.69, "Vzz_axis": "at right angles to c", "isotope": "105Pd", "quadrupole_coupling_size_MHz": 95.9, "highest_NQR_line_MHz": 26.7}, "Sn": {"Vzz_1e21_V_per_m2": -7.66, "asymmetry": 0.0}}}, "structure": {"cell": {"a": 4.028, "c": 22.095}, "sites": [["Zr", "2a", 0, 0, 0], ["Pd", "2b", 0, 0, 0.5], ["Pd", "4d", 0, 0.5, 0.25], ["Pd", "8g", 0, 0.5, 0.0889], ["Sn", "4e", 0, 0, 0.3298]], "relaxed_in": "r²SCAN", "starting_structure": "a calculated one from the Alexandria database"}, "ground_state": {"method": "r²SCAN", "program": "our DFT code", "energy_above_hull_meV_per_atom": 67, "magnetic_order": "none"}, "notes_on_the_results": {"notes": ["By Löwdin's projections, Pd1's d orbitals hold 9.31 electrons, and dxy + dx²−y² − (dxz + dyz)/2 − dz² is −0.06, with z along the axis of Vzz; Pd2's d orbitals hold 9.37 electrons, and dxy + dx²−y² − (dxz + dyz)/2 − dz² is +0.02, with z along the axis of Vzz; Pd3's d orbitals hold 9.33 electrons, and dxy + dx²−y² − (dxz + dyz)/2 − dz² is +0.02, with z along the axis of Vzz. These counts move charge from anions to cations, so they compare only between sites with like neighbours, and to about 0.03 electron. A positive imbalance makes Vzz more positive, but uneven p orbitals, which aren't counted, often outweigh it.", "The gradient at Pd1, Pd2 and Pd3 is what is left of large parts that cancel. In our repeats of gradients over 0.3 × 10²¹ V/m² that passed our other checks, our DFT code's and VASP's sizes differed by over a quarter at 3 of 36 sites of Pd and 12 of 55 of Pt.", "At Zr and Sn, a coarser mesh of k-points may change the gradient by up to a quarter, or by 0.04 × 10²¹ V/m² where it is small."]}, "run_times": {"this_property": ["Our DFT code, r²SCAN single point with electric field gradients (10 atoms, 2,304 k-points): 14 s on 16 vCPUs (AMD EPYC).", "Our DFT code, r²SCAN single point with electric field gradients (10 atoms, 1,024 k-points): 20 s on 4 vCPUs (AMD EPYC).", "Our DFT code, r²SCAN single point (10 atoms, 576 k-points): 28 s on 4 vCPUs (AMD EPYC).", "Together these used 6.9 vCPU-minutes."]}}